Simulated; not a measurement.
{"formula": "ScCrP", "space_group": "P-62m", "property": "electric field gradients and quadrupole couplings", "method": {"name": "r²SCAN", "program": "dft", "known_error": "In our tests on 74 crystals, none a known magnet or with a U, 83 quadrupole couplings lay typically 10% from the measured ones, but small ones can be far off, and in four salts with nearly degenerate d orbitals Fe's Mössbauer splittings were mostly 1.6 to 3 times too large."}, "notes": ["The gradients are for atoms at rest. Vzz is the tensor's principal value of largest size. A coupling is the size of eQVzz/h, for the isotope's tabulated quadrupole moment Q (Stone, IAEA, INDC(NDS)-0833, 2021). A site's number counts its element's sites in the structure's order.", "The remaining notes are on the crystal's structure and ground state.", "r²SCAN puts the magnetic metals Cr, Fe and Co too low in energy beside many of their compounds, so one that has been made can seem unstable, most of all where that element is among its competing phases.", "A non-collinear magnetic order, of which none was calculated, may be lower.", "r²SCAN can give a metal moments that are too large, or that the real one lacks, and can choose the wrong order."], "caution": "Some of these results are doubtful; see the notes after them.", "values": {"sites": {"Sc": {"Vzz_1e21_V_per_m2": 1.35, "asymmetry": 0.27, "Vzz_axis": "at right angles to c", "isotope": "45Sc", "quadrupole_coupling_size_MHz": 7.16, "highest_NQR_line_MHz": 1.52}, "Cr": {"Vzz_1e21_V_per_m2": 2.03, "asymmetry": 0.62, "isotope": "53Cr", "quadrupole_coupling_size_MHz": 7.38, "highest_NQR_line_MHz": 3.92}, "P1": {"Vzz_1e21_V_per_m2": -0.57, "asymmetry": 0.34}, "P2": {"Vzz_1e21_V_per_m2": -2.91, "asymmetry": 0.15}}}, "structure": {"cell": {"a": 6.598, "c": 3.598}, "sites": [["Sc", "3f", 0.4048, 0, 0], ["Cr", "3g", 0.7587, 0, 0.5], ["P", "1a", 0, 0, 0], ["P", "2d", "1/3", "2/3", 0.5]], "relaxed_in": "r²SCAN", "starting_structure": "a calculated one from the Open Quantum Materials Database"}, "ground_state": {"method": "r²SCAN", "program": "dft", "energy_above_hull_meV_per_atom": 151, "magnetic_order": "antiferromagnetic"}, "notes_on_the_results": {"notes": ["At Cr, P1 and P2, a coarser mesh of k-points may change the gradient by up to a quarter, or by 0.04 × 10²¹ V/m² where it is small.", "The gradients are those of the magnetic state, whose order, uneven filling of the orbitals or slight distortion can give a site a gradient or an asymmetry that the structure's symmetry forbids. Where it makes a site's atoms differ, the largest is given. Vzz runs from +1.25 to +1.35 at Sc and from +1.81 to +2.03 at Cr. An NQR line leaves out the hyperfine field of that order, which would split it.", "The remaining notes are on the crystal's structure and ground state.", "In its magnetic order, a distortion shifts atoms by up to 0.02 Å, which is averaged out in the structure that is given."]}, "run_times": {"this_property": ["r²SCAN single point with electric field gradients, 2 runs (18 atoms, spin-polarised): 35 s (384 k-points) and 54 s (720 k-points) on 16 vCPUs (AMD EPYC)."]}}